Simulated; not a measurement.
{"formula": "CaMoO4", "space_group": "I4_1/a", "property": "relaxed structure and ground state", "method": {"name": "rVV10", "program": "VASP 6.6.1", "in_general": "The crystal is relaxed with density functional theory in VASP, a plane-wave PAW code, using rVV10, a nonlocal van der Waals functional, with spin. DFT starts from a learned potential's guess (PET-MAD or PET-OMat) where that lies near the starting structure, and from the starting structure too where the guess goes far. A few collinear magnetic orders are tried wherever a moment survives, and the relaxation keeps the starting symmetry unless such an order lowers it. All this is at 0 K, for perfectly ordered crystals, without zero-point energy, spin–orbit coupling or a Hubbard U. VASP gives the energies, forces and stresses, and our own optimiser moves the atoms and the cell, with the stress corrected for the finite cutoff."}, "values": {"volume_Å3_per_atom": 13.2, "density_g_per_cm3": 4.19, "formation_energy_eV_per_atom": -2.76, "band_gap_eV": 3.22, "least_direct_gap_eV": 3.22, "magnetic_order": "none"}, "structure": {"origin_choice": 2, "cell": {"a": 5.258, "c": 11.457}, "sites": [["Ca", "4a", 0, 0.25, 0.125], ["Mo", "4b", 0, 0.25, 0.625], ["O", "16f", 0.1512, 0.0055, 0.7102]], "relaxed_in": "rVV10", "starting_structure": "a measured one from the Crystallography Open Database", "before_relaxation": {"space_group": "I4_1/a", "origin_choice": 2, "cell": {"a": 5.224, "c": 11.428}, "sites": [["Ca", "4a", 0, 0.25, 0.125], ["Mo", "4b", 0, 0.25, 0.625], ["O", "16f", 0.1481, 0.0066, 0.7094]]}}, "measured": ["Measured at 298 K: a = 5.224 Å and c = 11.428 Å (Murai et al., Journal of Mineralogical and Petrological Sciences, 2023; COD 1570754). The relaxed volume is 1.6% larger. In the measured cell, the relaxed fractional coordinates put every atom within 0.02 Å of its measured place."], "notes_on_the_results": {"notes": ["Relaxed CaMoO₄: space group I4_1/a, 12 atoms in the primitive cell, 13.20 Å³ per atom, 4.19 g/cm³", "Neighbours: Ca has 8 O (4 at 2.45 and 4 at 2.47 Å) [CaO₈ triangular dodecahedron]. Mo has 4 O at 1.80 Å [MoO₄ tetrahedron, angles 107 to 114°]. O has 1 Mo at 1.80 Å and 2 Ca at 2.45 and 2.47 Å. The shortest Ca–Mo distance is 3.72 Å, Ca–Ca 3.89 Å and Mo–Mo 3.89 Å.", "Formation energy: −2.760 eV per atom, from fcc Ca (space group Fm-3m), bcc Mo (space group Im-3m) and O₂ molecules.", "Magnetism: no moments survive from a start with parallel spins.", "Band gap (rVV10): 3.22 eV, direct, at Γ."]}, "run_times": {"this_calculation": ["VASP, rVV10 single point, 2 runs (12 atoms): 61 s (128 k-points) and 65 s (32 k-points, spin-polarised, light settings) on 16 vCPUs (AMD EPYC).", "The learned potential PET-OMat, finite-difference Hessian to precondition DFT's relaxation (12 atoms): 9 s on 4 vCPUs (AMD EPYC).", "VASP, rVV10 relaxation (12 atoms, 32 k-points, 3 steps): 1.9 min on 16 vCPUs (Intel Xeon).", "VASP, rVV10 single point with band energies (12 atoms, 75 k-points, bands at 83 k-points): 97 s on 16 vCPUs (AMD EPYC).", "Together these used 91 vCPU-minutes."]}}